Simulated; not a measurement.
{"reaction": "[MoO₃(C₆H₄O₂)]²⁻ + C₆H₆O₂ ⇌ [MoO₂(C₆H₄O₂)₂]²⁻ + H₂O", "what": "Exchange of hydroxide, oxide or water for C₆H₆O₂, to give Mo(VI) with 2 × catecholate, at a net charge of −2", "ligand": {"name": "catecholate", "as_a_neutral_molecule": "C₆H₆O₂", "SMILES_without_its_movable_protons,_and_with_its_donors_numbered": "[O-:1]c1ccccc1[O-:2]"}, "about": "An equilibrium in water at 25 °C and infinite dilution, of the sort that decides what wet etches, cleans and polishes dissolve and keep in solution. A complex here has one central atom, and is given in its lowest form found, with whatever number of bound waters that has. Ions and ligands are crossed to fill series, so many of these species would really precipitate, polymerise or react further, or form too slowly to be seen, and none of that is considered.", "series": ["Exchange of hydroxide, oxide or water for C₆H₆O₂, to give M(VI) with 2 × catecholate, at a net charge of −2", "Exchange of hydroxide, oxide or water for L, with a charge of 0, to give Mo(VI) with 2 × L, at a net charge of −2", "Exchange of hydroxide, oxide or water for C₆H₆O₂, to give Mo(VI) with n × catecholate, at a net charge of −2", "Exchange of hydroxide, oxide or water for C₆H₆O₂, to give Mo(VI) with 2 × catecholate, at a net charge of q"], "method": {"solvent": "There are two models of the water, both inside a continuum. The fuller one gives each solute 12 explicit outer waters, beyond any that are bound to its centre. The other has no outer waters. The continuum has no hydrogen bonds, and hydrates small or highly charged ions too weakly, so without outer waters a reaction that neutralises charge is often too favourable by many powers of ten.", "structures": "The learned potential OrbMol-v2, with a cheap continuum and corrections from DFT, searched the number of bound waters, the donors, the protons' places, the shape and the conformation. The lowest forms were then relaxed in B3LYP-D4 by PySCF, in C-PCM water with SMD's radii, with def2-SVP on H to F, def2-TZVP on heavier atoms (less the main groups' f functions), and diffuse functions on N, chalcogens and halogens. They were ranked by their free energy in ωB97M-V, the main method, less 8 kJ/mol for each bound water, which is our estimate of its gain from outer waters. The lowest was given outer waters, as were any close second and any likely form with one or two more bound waters, which may last only among outer ones. The lowest of those was then taken, by that method and the potential's vibrations, or by DFT's own where those were in doubt. It's used in every method. The model with no outer waters uses the form from which that cluster was begun, which needn't be its own lowest. Except under its clusters, a species is described below as it is with no outer waters.", "outer_waters": "The learned potential searched about 250 arrangements of the outer waters on that form, and B3LYP-D4 relaxed the whole of the likeliest cluster in which the solute keeps its protons and ligands. Its vibrations are from one-sided differences of DFT's forces, less the potential's estimate of their anharmonic error. A solute X has the chemical potential of X(H₂O)₁₂, less that of (H₂O)₁₂ at a twelfth of the liquid's concentration. One minimum so stands for the liquid's many arrangements. Bound waters may come off as it relaxes, which leaves more than 12 outer ones, and those further ones are subtracted at water's own chemical potential. The solute's conformation isn't searched again among the waters, so it may keep an inner hydrogen bond that they would really open. A free ligand, or an ion with only water's ligands, usually has the mean of two or three independent searches. Any CCSD(T) value with outer waters is ωB97M-V's, plus what CCSD(T) changes in the reaction without them, in which each proton is for this counted as H₃O⁺ less H₂O. There is none if a species has another form among the waters.", "free_energies": "All methods share the terms for nuclear motion: a rigid rotor with B3LYP-D4's unscaled harmonic vibrations, from differences of its forces, with Grimme's free-rotor entropy for modes under about 100 cm⁻¹. Small imaginary wavenumbers, which waters' nearly free turns often give, count as real. The terms include the spin's multiplicity and the symmetry number, which for a complex and its clusters is that of its donors on the nearest ideal polyhedron, halved if it's chiral and its ligand isn't. A linear complex has the whole molecule's, if that is larger. Other forms, conformers and orbital degeneracy aren't counted. Solutes are at 1 mol/L, and water is the pure liquid.", "stand_ins": "So it searched again, with a closed-shell element standing in for the centre, for the forms and outer waters of [MoO₃(C₆H₄O₂)]²⁻, and for the forms and outer waters of [MoO₂(C₆H₄O₂)₂]²⁻. DFT relaxed both results with the real element, and the second was taken if it was clearly lower or a new form.", "energies": "Final energies are single points by PySCF, in the def2-TZVPD basis with density fitting, in SMD's continuum of water at 25 °C, with SMD18's radii for Br and I and at least 2 Å for each metal. Elements past Kr have def2's scalar-relativistic core potentials, and there is no other relativity, no spin–orbit coupling and no counterpoise correction. The second continuum is C-PCM, with 1.2 times the van der Waals radii (1.32 Å for H, and at least 2.4 Å for metals) and no surface tensions. The values in a vacuum are on the same structures. There most ions with two or more negative charges don't bind their last electrons, which only the basis holds in. ", "water": "With outer waters, a water molecule's chemical potential is the step from (H₂O)₁₂ to (H₂O)₁₃, by the means of about 16 searches of each. Without them, it's that of one molecule in the continuum, at 55.34 mol/L.", "properties": "Charges, spins and Wiberg's bond orders are of ωB97M-V's orbitals in SMD, in intrinsic atomic orbitals that are built on the free atoms' Hartree–Fock orbitals. The frontier levels are that calculation's too, where the lowest empty one is often a diffuse state, and the dipole is about the centre of mass.", "tests": "Of 464 species that were searched again with twice the starts, 13 came out over 14 kJ/mol lower with outer waters, which is 2.5 powers of ten in a constant, and 13 as much higher. The largest fall was 25 kJ/mol. Of 925 searches of outer waters on ions that had several, 1 ended over 25 kJ/mol above their middle one, or the lower of two. Such a stray is left out, but wouldn't be noticed in a complex with a ligand, which nearly always has only one. In 189 reactions with no outer waters, ωB97M-V/def2-QZVPPD was 2.9 kJ/mol from the main method on average (4.2% of their free energies' mean size). In 189 reactions with no outer waters, ωB97M-V by Psi4 was 0.9 kJ/mol from the main method on average (1.3% of their free energies' mean size).", "runs": "The runs below include those on rival forms, whose warnings needn't apply to the forms that are used."}, "results": [{"model": "with 12 outer waters", "equation": "[MoO₃(C₆H₄O₂)]²⁻ + C₆H₆O₂ ⇌ [MoO₂(C₆H₄O₂)₂]²⁻ + H₂O", "known_error": "We found too few measured constants of this sort to check it. As a rough guide, this is the check of our binding constants. Against 553 binding constants that were measured, or follow from measured constants, ωB97M-V's values with 12 outer waters were 2.5 powers of ten off on average (50% of their mean size), with a mean error of +1.8.", "scatter": "Independent searches of one solute's outer waters scatter by about 6 kJ/mol, which here is a standard deviation of about 1.5 in the value.", "log₁₀ K of exchange": {"ωB97M-V": 5.5, "PBE0-D3(BJ)": 5.6, "r²SCAN-D4": 7.9}, "agreement": "The 3 methods agree in sign, and span 2.4, or 44% of ωB97M-V's value. They share the structures and the model of the water, whose errors aren't in that spread."}, {"model": "with no outer waters", "equation": "[MoO₃(C₆H₄O₂)]²⁻ + C₆H₆O₂ ⇌ [MoO₂(C₆H₄O₂)₂]²⁻ + H₂O", "known_error": "We found too few measured constants of this sort to check it. As a rough guide, this is the check of our binding constants. Against 553 binding constants that were measured, or follow from measured constants, ωB97M-V's values with no outer waters were 9.3 powers of ten off on average (185% of their mean size), with a mean error of +9.3.", "log₁₀ K of exchange": {"ωB97M-V": 3.2, "PBE0-D3(BJ)": 3.1, "r²SCAN-D4": 5.2, "LC-ωPBE-D3(BJ)": 2.8}, "agreement": "The 4 methods agree in sign, and span 2.4, or 75% of ωB97M-V's value. They share the structures and the model of the water, whose errors aren't in that spread.", "in_another_continuum": {"ωB97M-V in C-PCM": 5.8}}], "free_energy's_parts_kJ_per_mol": {"ωB97M-V energy in a vacuum": -132.1, "ωB97M-V SMD solvation": 91.4, "B3LYP-D4 nuclear motion, with spin and symmetry": 22.3, "total with no outer waters": -18.5, "ωB97M-V change to the model with outer waters": -13.1, "total with 12 outer waters": -31.5}, "species": [{"species": "[MoO₃(C₆H₄O₂)]²⁻", "spin": "singlet", "coordination_number": 5, "shape": "distorted trigonal bipyramidal", "opposite_each_other": ["O and phenolic O of C₆H₄O₂"], "bonds_to_the_centre": [{"donor": "phenolic O of C₆H₄O₂", "B3LYP-D4_lengths_Å": [2.066, 2.155], "ωB97M-V_bond_orders": [0.48, 0.38]}, {"donor": "O", "B3LYP-D4_lengths_Å": [1.751, 1.751, 1.757], "ωB97M-V_bond_orders": [1.45, 1.45, 1.45]}], "ωB97M-V_charges_e": {"Mo": 1.82, "C₆H₄O₂": -1.32, "O, on average": -0.83}, "ωB97M-V_levels_eV": {"highest filled": -7.387, "lowest empty": 1.021}, "ωB97M-V_dipole_D": 10.47, "ωB97M-V_SMD_solvation_energy_kJ_per_mol": -808.6, "B3LYP-D4_zero_point_energy_kJ_per_mol": 250.1, "symmetry_number": 1, "searched": {"relaxations by the learned potential": 1056, "constitutions ranked by DFT": 91, "forms that DFT began to relax": 24}, "other_forms": [{"form": "[MoO₃(C₆H₄O₂)(H₂O)]²⁻", "spin": "singlet", "shape": "octahedral", "donors": {"phenolic O of C₆H₄O₂": 2, "O": 3, "H₂O": 1}, "free_energy_above_it_with_no_outer_waters_kJ_per_mol": {"ωB97M-V": 10.5, "PBE0-D3(BJ)": 14.8, "r²SCAN-D4": 8.4, "LC-ωPBE-D3(BJ)": 14.1}}], "forms_compared_with_outer_waters": {"about": "Each is from its own search, and as DFT left it. Their free energies are by ωB97M-V and the learned potential's vibrations, and are unsure by about 10 kJ/mol. ", "forms": [{"form": "[MoO₃(C₆H₄O₂)]²⁻", "spin": "singlet", "shape": "square pyramidal", "donors": {"phenolic O of C₆H₄O₂": 2, "O": 3}, "free_energy_kJ_per_mol": 0}, {"form": "[MoO₃(C₆H₄O₂)(H₂O)]²⁻", "spin": "singlet", "shape": "octahedral", "donors": {"phenolic O of C₆H₄O₂": 2, "O": 3, "H₂O": 1}, "free_energy_kJ_per_mol": 5}]}, "its_clusters_with_outer_waters": [{"hydrogen_bonds_given_to_the_outer_waters": 0, "hydrogen_bonds_taken_from_them": 7, "ωB97M-V_charge_on_them_e": -0.45, "B3LYP-D4_bonds_to_the_centre_Å": {"phenolic O of C₆H₄O₂": [2.104, 2.126], "O": [1.742, 1.75, 1.754]}, "ωB97M-V_chemical_potential_less_that_with_no_outer_waters_kJ_per_mol": -15.3}]}, {"species": "C₆H₆O₂", "spin": "singlet", "the_ligands'_movable_protons_are_on": {"phenolic O": 2}, "most_positive_proton": {"on": "O", "ωB97M-V_charge_e": 0.426, "B3LYP-D4_bond_length_Å": 0.97}, "ωB97M-V_most_negative_donor's_charge_e": -0.57, "ωB97M-V_levels_eV": {"highest filled": -8.312, "lowest empty": 1.026}, "ωB97M-V_dipole_D": 3.54, "ωB97M-V_SMD_solvation_energy_kJ_per_mol": -33.1, "B3LYP-D4_zero_point_energy_kJ_per_mol": 284.4, "symmetry_number": 1, "searched": {"relaxations by the learned potential": 132, "constitutions ranked by DFT": 1, "forms that DFT began to relax": 2}, "its_clusters_with_outer_waters": [{"hydrogen_bonds_given_to_the_outer_waters": 2, "hydrogen_bonds_taken_from_them": 3, "ωB97M-V_charge_on_them_e": 0.05, "ωB97M-V_chemical_potential_less_that_with_no_outer_waters_kJ_per_mol": 5.6}, {"hydrogen_bonds_given_to_the_outer_waters": 2, "hydrogen_bonds_taken_from_them": 3, "ωB97M-V_charge_on_them_e": 0.03, "ωB97M-V_chemical_potential_less_that_with_no_outer_waters_kJ_per_mol": 10.7}, {"hydrogen_bonds_given_to_the_outer_waters": 2, "hydrogen_bonds_taken_from_them": 3, "ωB97M-V_charge_on_them_e": 0.04, "ωB97M-V_chemical_potential_less_that_with_no_outer_waters_kJ_per_mol": 4.7}]}, {"species": "[MoO₂(C₆H₄O₂)₂]²⁻", "spin": "singlet", "coordination_number": 6, "shape": "distorted octahedral", "opposite_each_other": ["O and phenolic O of C₆H₄O₂", "O and phenolic O of C₆H₄O₂", "phenolic O of C₆H₄O₂ and phenolic O of C₆H₄O₂"], "bonds_to_the_centre": [{"donor": "phenolic O of C₆H₄O₂", "B3LYP-D4_lengths_Å": [2.003, 2.004, 2.155, 2.156], "ωB97M-V_bond_orders": [0.6, 0.6, 0.38, 0.38]}, {"donor": "O", "B3LYP-D4_lengths_Å": [1.736, 1.737], "ωB97M-V_bond_orders": [1.6, 1.6]}], "ωB97M-V_charges_e": {"Mo": 1.83, "C₆H₄O₂, on average": -1.21, "O, on average": -0.7}, "ωB97M-V_levels_eV": {"highest filled": -7.378, "lowest empty": 0.404}, "ωB97M-V_dipole_D": 7.09, "ωB97M-V_SMD_solvation_energy_kJ_per_mol": -719.5, "B3LYP-D4_zero_point_energy_kJ_per_mol": 472.2, "symmetry_number": 1.0, "searched": {"relaxations by the learned potential": 528, "constitutions ranked by DFT": 45, "forms that DFT began to relax": 18}, "other_forms": [{"form": "[MoO₂(C₆H₄O₂)(C₆H₅O₂)(OH)]²⁻", "spin": "singlet", "shape": "octahedral", "donors": {"phenolic O of C₆H₅O₂": 1, "phenolic O of C₆H₄O₂": 2, "OH": 1, "O": 2}, "the_ligands'_movable_protons_are_on": {"phenolic O": 1}, "free_energy_above_it_with_no_outer_waters_kJ_per_mol": {"ωB97M-V": 31.5, "PBE0-D3(BJ)": 34.8, "r²SCAN-D4": 33.0, "LC-ωPBE-D3(BJ)": 32.4}}], "B3LYP-D4_harmonic_wavenumbers_cm⁻¹": "22 39 82 96 134 181 198 212 227 231 239 252 280 321 354 361 364 463 464 499 520 557 560 578 579 602 603 635 640 755 755 761 762 822 828 831 867 868 882 883 891 943 944 987 987 1035 1035 1107 1107 1144 1144 1228 1233 1279 1282 1305 1310 1376 1376 1480 1480 1505 1508 1619 1620 1630 1630 3169 3169 3179 3179 3185 3185 3194 3194", "B3LYP-D4_atoms_Å": "Mo 0.000 0.000 0.000; O 1.954 0.729 -0.547; C 2.924 -0.178 -0.531; C 4.280 0.061 -0.795; C 5.191 -1.006 -0.754; C 4.763 -2.303 -0.448; C 3.409 -2.554 -0.173; C 2.502 -1.495 -0.214; O 1.183 -1.616 0.043; H 4.610 1.076 -1.034; H 6.247 -0.817 -0.964; H 5.482 -3.126 -0.420; H 3.057 -3.559 0.072; O 0.776 0.476 1.953; C 0.606 1.734 2.342; C 1.070 2.297 3.539; C 0.801 3.645 3.820; C 0.082 4.437 2.916; C -0.380 3.887 1.708; C -0.117 2.547 1.429; O -0.503 1.916 0.301; H 1.631 1.676 4.242; H 1.160 4.080 4.757; H -0.121 5.486 3.145; H -0.940 4.490 0.988; O -0.532 0.154 -1.646; O -1.265 -0.943 0.724", "its_clusters_with_outer_waters": [{"hydrogen_bonds_given_to_the_outer_waters": 0, "hydrogen_bonds_taken_from_them": 7, "ωB97M-V_charge_on_them_e": -0.43, "B3LYP-D4_bonds_to_the_centre_Å": {"phenolic O of C₆H₄O₂": [1.97, 1.994, 2.15, 2.165], "O": [1.74, 1.745]}, "ωB97M-V_chemical_potential_less_that_with_no_outer_waters_kJ_per_mol": -30.5}], "the_first_cluster's_B3LYP-D4_atoms_Å": "Mo 0.000 0.000 0.000; O 1.762 0.939 -0.797; C 2.657 0.111 -1.332; C 3.929 0.463 -1.798; C 4.759 -0.531 -2.344; C 4.331 -1.861 -2.423; C 3.059 -2.225 -1.952; C 2.238 -1.238 -1.411; O 1.009 -1.466 -0.899; H 4.260 1.502 -1.737; H 5.752 -0.256 -2.710; H 4.986 -2.623 -2.850; H 2.709 -3.258 -1.998; O 1.394 -0.317 1.626; C 1.476 0.688 2.492; C 2.352 0.769 3.581; C 2.324 1.908 4.400; C 1.439 2.961 4.141; C 0.559 2.893 3.048; C 0.582 1.758 2.238; O -0.196 1.591 1.146; H 3.046 -0.052 3.778; H 3.007 1.971 5.252; H 1.431 3.843 4.786; H -0.136 3.706 2.824; O -0.972 0.712 -1.256; O -1.075 -1.186 0.693; O -0.011 -3.965 -1.133; H 0.353 -3.053 -1.033; H -0.896 -3.922 -0.709; O 0.024 -0.060 -3.879; H -0.220 0.345 -3.025; H -0.263 -0.997 -3.784; O 2.805 3.207 0.326; H 2.362 3.276 1.186; H 2.420 2.390 -0.077; O -2.516 -4.548 2.659; H -1.711 -3.990 2.828; H -2.203 -5.464 2.718; O -4.740 -2.248 -0.810; H -3.992 -2.758 -0.406; H -5.117 -1.734 -0.080; O -1.126 -2.586 -3.518; H -0.748 -3.126 -2.797; H -1.864 -2.078 -3.100; O 1.462 -4.362 1.341; H 1.014 -4.320 0.470; H 2.146 -3.649 1.320; O 3.250 -2.258 1.510; H 3.679 -2.140 0.648; H 2.593 -1.513 1.564; O -3.002 -0.863 -2.476; H -3.639 -1.261 -1.839; H -2.402 -0.295 -1.950; O -0.351 -2.906 2.840; H 0.315 -3.456 2.360; H -0.601 -2.229 2.176; O 2.563 0.260 -4.873; H 1.672 0.139 -4.463; H 3.179 0.214 -4.124; O -2.486 -3.453 0.110; H -2.567 -3.934 0.968; H -2.028 -2.611 0.346"}], "run_times": ["a search by a learned potential (OrbMol-v2, with a cheap continuum), with single points by B3LYP-D4 in C-PCM water in PySCF, 3 runs (3 to 25 atoms): 18 to 566 s each on 8 vCPUs (AMD EPYC).", "relaxation of the likeliest forms by B3LYP-D4 in C-PCM water, in PySCF, 5 runs (16 to 19 atoms): 107 to 927 s each on 8 vCPUs (AMD EPYC, Intel Xeon).", "a search by a learned potential (OrbMol-v2, with a cheap continuum), with single points and forces by B3LYP-D4 in C-PCM water in PySCF, 2 runs (25 atoms): 560 to 1,032 s each on 8 vCPUs (AMD EPYC, Intel Xeon).", "a search by a learned potential (OrbMol-v2, with a cheap continuum and a closed-shell stand-in for the centre), with single points by B3LYP-D4 in C-PCM water in PySCF (25 atoms): 319 s on 8 vCPUs (Intel Xeon).", "a search by a learned potential (OrbMol-v2, with a cheap continuum and a closed-shell stand-in for the centre), with single points and forces by B3LYP-D4 in C-PCM water in PySCF, 2 runs (25 atoms): 820 to 963 s each on 8 vCPUs (AMD EPYC).", "relaxation of the likeliest forms by B3LYP-D4 in C-PCM water, in PySCF, 2 runs (3 to 14 atoms): 17 to 51 s each on 4 vCPUs (AMD EPYC).", "vibrations by B3LYP-D4 in C-PCM water, in PySCF, 2 runs (3 to 14 atoms): 5 to 352 s each on 4 vCPUs (AMD EPYC).", "def2-TZVPD single points in PySCF, in four functionals in SMD water, and in ωB97M-V also in C-PCM and a vacuum, 7 runs (3 to 19 atoms): 11 to 1,143 s each on 4 vCPUs (AMD EPYC, Intel Xeon).", "vibrations by B3LYP-D4 in C-PCM water, in PySCF, 3 runs (16 to 27 atoms): 273 to 1,362 s each on 16 vCPUs (AMD EPYC, Intel Xeon).", "a search for forms with more bound waters by a learned potential (OrbMol-v2, with a cheap continuum), with single points by B3LYP-D4 in C-PCM water in PySCF, 2 runs (22 to 30 atoms): 75 to 139 s each on 8 vCPUs (AMD EPYC, Intel Xeon).", "a search of outer waters by a learned potential (OrbMol-v2, with a cheap continuum), 6 runs (50 to 63 atoms): 628 to 1,416 s each on 32 vCPUs (AMD EPYC, Intel Xeon).", "relaxation with outer waters by B3LYP-D4 in C-PCM water, in PySCF, 7 runs (50 to 55 atoms): 470 to 1,931 s each on 16 vCPUs (AMD EPYC, Intel Xeon).", "a search of outer waters by a learned potential (OrbMol-v2, with a cheap continuum), with a closed-shell stand-in for the centre, 3 runs (52 to 63 atoms): 1,063 to 2,068 s each on 32 vCPUs (AMD EPYC, Intel Xeon).", "def2-TZVPD single points in PySCF, in three functionals in SMD water, 2 runs (52 to 55 atoms): 1,122 to 1,289 s each on 32 vCPUs (AMD EPYC, Intel Xeon).", "vibrations with outer waters by B3LYP-D4 in C-PCM water, in PySCF, 12 runs (50 to 63 atoms): 1,084 to 4,391 s each on 32 vCPUs (AMD EPYC, Intel Xeon).", "def2-TZVPD single points in PySCF, in three functionals in SMD water, 3 runs (50 atoms): 753 to 996 s each on 16 vCPUs (AMD EPYC, Intel Xeon).", "a search by a learned potential (OrbMol-v2, with a cheap continuum), with single points and forces by B3LYP-D4 in C-PCM water in PySCF (36 atoms): 1,506 s on 16 vCPUs (AMD EPYC).", "relaxation of the likeliest forms by B3LYP-D4 in C-PCM water, in PySCF, 2 runs (30 to 33 atoms): 992 to 1,486 s each on 16 vCPUs (Intel Xeon).", "a search by a learned potential (OrbMol-v2, with a cheap continuum and a closed-shell stand-in for the centre), with single points and forces by B3LYP-D4 in C-PCM water in PySCF (36 atoms): 2,423 s on 16 vCPUs (AMD EPYC).", "def2-TZVPD single points in PySCF, in four functionals in SMD water, and in ωB97M-V also in C-PCM and a vacuum, 4 runs (27 to 30 atoms): 1,446 to 2,304 s each on 8 vCPUs (AMD EPYC, Intel Xeon).", "vibrations by B3LYP-D4 in C-PCM water, in PySCF (30 atoms): 1,119 s on 32 vCPUs (AMD EPYC).", "relaxation with outer waters by B3LYP-D4 in C-PCM water, in PySCF, 2 runs (63 atoms): 1,711 to 2,719 s each on 32 vCPUs (AMD EPYC).", "def2-TZVPD single points in PySCF, in three functionals in SMD water (63 atoms): 1,615 s on 60 vCPUs (Intel Xeon)."]}